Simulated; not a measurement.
{"formula": "AuSn3Te2", "space_group": "I4/mmm", "property": "electric field gradients and quadrupole couplings", "method": {"name": "r²SCAN+rVV10", "program": "dft", "known_error": "These runs use's own PAW data, which differ from the ground state's."}, "notes": ["The gradients are for atoms at rest. Vzz is the tensor's principal value of largest size. A coupling is the size of eQVzz/h, for the isotope's tabulated quadrupole moment Q (Stone, IAEA, INDC(NDS)-0833, 2021). A site's number counts its element's sites in the structure's order.", "Spin–orbit coupling is left out, which can move the gradients at and beside Au, Sn and Te. In our tests it moved some heavy elements' by next to nothing, and Bi's in Bi₂Se₃ by over half."], "caution": "Some of these results are doubtful; see the notes after them.", "structure": {"cell": {"a": 4.289, "c": 18.23}, "sites": [["Au", "2a", 0, 0, 0], ["Sn", "2b", 0, 0, 0.5], ["Sn", "4e", 0, 0, 0.1514], ["Te", "4e", 0, 0, 0.3264]], "relaxed_in": "r²SCAN+rVV10", "starting_structure": "a calculated one from the Alexandria database"}, "values": {"sites": {"Au": {"Vzz_1e21_V_per_m2": -11.9, "asymmetry": 0.0, "Vzz_axis": "along c (towards a neighbouring Sn)", "isotope": "197Au", "quadrupole_coupling_size_MHz": 157, "highest_NQR_line_MHz": 78.4}, "Sn1": {"Vzz_1e21_V_per_m2": 8.71, "asymmetry": 0.0}, "Sn2": {"Vzz_1e21_V_per_m2": -11.8, "asymmetry": 0.0}, "Te": {"Vzz_1e21_V_per_m2": -1.09, "asymmetry": 0.0}}}, "ground_state": {"method": "r²SCAN+rVV10", "program": "dft", "energy_above_hull_meV_per_atom": 77, "magnetic_order": "none"}, "notes_on_the_results": {"notes": ["By Löwdin's projections in the DFT code, Au's d orbitals hold 9.65 electrons, and dxy + dx²−y² − (dxz + dyz)/2 − dz² is +0.04, with z along the axis of Vzz. These counts move charge from anions to cations, so they compare only between sites with like neighbours, and to about 0.03 electron. A positive imbalance makes Vzz more positive, but uneven p orbitals, which aren't counted, often outweigh it.", "The gradient at Au is less sure than the known error says. Those of linear gold(I) were 11 to 38% too small, and those of square-planar gold(III) up to 1.9 mm/s off, most of all where the measured one is near zero.", "At Sn1, Sn2 and Te, a coarser mesh of k-points may change the gradient by up to a quarter, or by 0.04 × 10²¹ V/m² where it is small."]}, "run_times": {"this_property": ["r²SCAN+rVV10 single point with electric field gradients (6 atoms, 2,352 k-points): 97 s on 4 vCPUs (Intel Xeon).", "r²SCAN+rVV10 single point with electric field gradients on a coarser k-mesh as a check (6 atoms, 1,125 k-points): 51 s on 4 vCPUs (Intel Xeon).", "r²SCAN+rVV10 single point (6 atoms, 512 k-points): 21 s on 4 vCPUs (AMD EPYC).", "Together these used 11 vCPU-minutes."]}}